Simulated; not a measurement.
{"formula": "YScMg4", "space_group": "F-43m", "property": "plasma frequency and Fermi velocity", "method": {"name": "r²SCAN", "program": "The DFT code and BoltzTraP2 26.3.1", "known_error": "In our tests on 28 metals, its plasma frequencies missed the measured ones by 13% in the median and were mostly too high, most of all in the magnets Fe and FeSn, at 1.7 and 2.6 times the measured."}, "notes": ["BoltzTraP2 interpolated the bands from 328 irreducible k-points. The sums over the Fermi surface are at 300 K, without spin–orbit coupling. The plasma frequency is Drude's, unscreened. All electrons are taken to have one mean free path λ, which isn't calculated. Correlations that make electrons heavier are left out.", "These are the figures of the magnetic order that is given, and can change much with that order."], "caution": "The crystal's structure or ground state is in some doubt; see the notes after the results.", "structure": {"cell": {"a": 8.406}, "sites": [["Y", "4a", 0, 0, 0], ["Sc", "4c", 0.25, 0.25, 0.25], ["Mg", "16e", 0.6248, 0.6248, 0.6248]], "relaxed_in": "r²SCAN", "starting_structure": "a calculated one from the Alexandria database"}, "values": {"plasma_frequency_eV": 3.8, "rms_fermi_velocity_1e5_m_per_s": 3.7, "resistivity_times_mean_free_path_1e-16_ohm_m2": 13.6, "spin_polarisation_of_current_percent": 13}, "ground_state": {"method": "r²SCAN", "program": "dft", "energy_above_hull_meV_per_atom": 29, "magnetic_order": "ferromagnetic", "kind_of_order_is_decided_in_this_method": false}, "notes_on_the_results": {"notes": ["The mean plasma frequency is 2.86 eV for the majority spin and 2.50 eV for the minority spin, which add in squares. In these sums the two spins have 0.71 and 0.29 states per eV and atom, with root-mean-square velocities of 3.30 and 4.54 × 10⁵ m/s. With one relaxation time, the current's spin polarisation is 13%, in favour of the majority spin.", "The remaining notes are on the crystal's structure and ground state.", "The magnetic order is undecided, since the lowest states are too close to rank with confidence. DFT often gives a metal weak moments that the real one lacks, so this one's may not be real."]}, "run_times": {"this_property": ["r²SCAN single point with band energies, 2 runs (6 atoms, 864 k-points, spin-polarised): 25 s (bands at 29 k-points) and 29 s (bands at 56 k-points) on 4 vCPUs (AMD EPYC).", "r²SCAN single point with band energies, 5 runs (6 atoms, 864 k-points, spin-polarised): from 13 s (bands at 145 k-points) to 22 s (bands at 320 k-points) on 16 vCPUs (AMD EPYC), summing to 96 s.", "BoltzTraP2, band interpolation and Boltzmann transport, 4 runs (6 atoms): from 7 s (11 bands, 145 irreducible k-points) to 11 s (11 bands, 328 irreducible k-points) on 4 vCPUs (AMD EPYC), summing to 36 s.", "Together these used 32 vCPU-minutes."]}}